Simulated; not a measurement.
{"formula": "CsGdHgSe3", "space_group": "Cmcm", "property": "the gap and the moments in a hybrid functional", "method": {"name": "a hybrid functional, starting from the crystal as relaxed in r²SCAN+rVV10", "program": "dft", "settings": {"hybrid": "r2SCANh"}, "run_in": "r²SCANh", "as_run": ["The DFT code calculated the crystal as relaxed in r²SCAN+rVV10, with no atom moved and in its magnetic order, in r²SCANh, which has 10% exact exchange at every range, with the rest of exchange and correlation from r²SCAN."], "in_general": "Bands and any moments are made self-consistent in the hybrid from the ground state's magnetic order, with atoms held and without spin–orbit coupling. The less a crystal screens, the more exact exchange it needs. In our tests against 125 nonmagnetic solids' measured gaps, HSE06 was mostly nearer where PBE0 gave under 5 eV, which averaged 0.5 too wide. PBE0 was nearer above. Beyond 6.5 eV both fell short. The DFT code gives the levels and the moments, and our own scripts find the band edges among them."}, "notes": ["The DFT code calculated the crystal as relaxed in r²SCAN+rVV10, with no atom moved and in its magnetic order, in r²SCANh, which has 10% exact exchange at every range, with the rest of exchange and correlation from r²SCAN."], "values": {"band_gap_by_r²SCANh_in_eV": 2.41}, "structure": {"cell": {"a": 4.27, "b": 15.812, "c": 11.096}, "sites": [["Cs", "4c", 0, 0.2564, 0.25], ["Gd", "4a", 0, 0, 0], ["Hg", "4c", 0, 0.5479, 0.25], ["Se", "4c", 0, 0.9395, 0.25], ["Se", "8f", 0, 0.3768, 0.5421]], "relaxed_in": "r²SCAN+rVV10", "starting_structure": "a measured one from the Crystallography Open Database"}, "notes_on_the_results": {"notes": ["Band gap (r²SCANh): 2.41 eV, direct. That is in the zone of the magnetic cell, which is twice as large as the crystal's primitive cell and folds its bands. r²SCAN+rVV10's own gap is 1.85 eV, and direct.", "Moments in r²SCANh: Gd 7.02 (6.99 before) μB, with a net moment of 0.00 μB per formula unit."]}, "run_times": {"this_calculation": ["r²SCANh single point with band energies (24 atoms, 12 k-points, bands at 6 k-points, spin-polarised): 3.6 min on 32 vCPUs (Intel Xeon)."]}}